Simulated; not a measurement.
{"step": "Ir(CO)* → Ir* + CO*", "face": "IrSi(011)", "about": "Part of a network of reactions for the thermal atomic layer deposition of IrSi on itself. The slab was cut from the crystal at rev-vdW-DF2's lattice (a = 5.556, b = 3.295, c = 6.265 Å), and is 7.4 Å thick, with its lowest 50% of atoms held and Si outermost. In rev-vdW-DF2 it had the lowest surface energy, by only 1 to 3%, of 38 endings of 9 low-index faces that aren't polar, each in its smallest cell, at chemical potentials midway between those of the film's equilibria with its two neighbouring solids. In rev-vdW-DF2's tests of this slab with Cl, CO and an adatom, a finer k-mesh than the energies' moved an energy of adsorption by up to 0.03 eV (1.6%), and more held layers by 0.07 eV (4.1%), where the percentages are of those energies' mean size.", "method": "Plane-wave PAW DFT in our DFT code. rev-vdW-DF2 made the structures and vibrations, from starts that learned potentials proposed, and r²SCAN+rVV10, optB88-vdW and RPBE are single points on those structures. optB88-vdW is close kin to rev-vdW-DF2, so their agreement shows little, and RPBE has no dispersion, so it binds large fragments too weakly. A star marks what is adsorbed. Each fragment is alone in its cell on a clean face, where a film that grows is crowded and rough. Energies are electronic, with no zero-point energy unless they say so. The slab is Ir48Si48, with its lowest 48 atoms held, in a cell of 1.57 nm² by 25 Å, with a dipole correction. Its k-mesh is 2×2 shifted for structures and 2×2 shifted for energies, which are extrapolated from a Gaussian smearing of 0.2 eV. Each energy had a search for lower electronic states. rev-vdW-DF2's also tested for a magnet, and the other methods have spin only where it found one. Wavenumbers are with the slab held still, so by the reduced mass the stretch of a bond to one of its atoms is too low, by up to about half where that atom is much the lighter. Reactants and products are each at their lowest found, and apart, from runs that aren't among those timed here. Atoms count as bonded within 1.22 times the sum of their covalent radii plus 0.1 Å, and hollows of different stacking aren't told apart.", "search": "The learned potential PET-MAD began 18 scans and 40 guesses with the bonds half made, and refined the lowest, which it also tried at 24 other places. Another learned potential climbed from 32 copies of the lowest tops. DFT tried 2 of the lowest paths, and a lower one may exist. Moves between sites and conformers are taken to be faster than the step. One calculator jumped between all these structures, which is the likely cause of any warning on its trajectory's energy.", "known_errors": ["Against 15 barriers of small molecules on Ru, Rh, Ir and NiAl, derived from measurements (three are those of functionals that match molecular beams, one of them RPBE), the mean absolute error was 0.41 eV (46% of the mean size) in rev-vdW-DF2, 0.50 (55%) in r²SCAN+rVV10, 0.35 (39%) in optB88-vdW and 0.16 (18%) in RPBE. On average rev-vdW-DF2 put the 7 from the gas 0.56 eV (77%) too low, the 5 splittings on the surface 0.29 eV (31%) too low and the 3 recombinations 0.28 eV (22%) too high. In rev-vdW-DF2, 29 differences between them of over 0.2 eV (0.87 on average) were 58% off, and 86% had the right sign. So rev-vdW-DF2 missed our pass mark (0.2 eV and 25%, with differences under 50% off and 85% right in sign). RPBE met it. Trends between faces are barely tested. No measured case had a halogen, a precursor or a large ligand, or was on Mo or a silicide.", "In all 26 whole reactions that were checked against tabulated enthalpies (of metal halides, carbonyls and RuO₄), all four methods put the way from the gaseous precursor to the film too far uphill, by a mean 1.6 to 1.9 eV a molecule (47% to 57% of the mean size). Their spread doesn't show this error, and how it's shared among the steps is unknown.", "A random 162 steps were searched again on PET-MAD alone, about three times as hard and from another seed. In rev-vdW-DF2 its top was over 0.1 eV lower (about 14% of a typical barrier) in 24, and that much higher in 11. Only 10 of the lower ones were converged saddles that lead to the products, and those were at most 0.5 eV lower.", "As a test of the program alone, VASP made r²SCAN+rVV10 single points on the same structures for 1099 steps of smaller fragments without spin. Its barriers differed from our DFT code's by a mean 0.004 eV (0.6% of their mean size), and by at most 0.03."], "outcome": "The top is a saddle that was converged on DFT's forces, with a negative curvature along its mode. DFT relaxations from its two sides gave the structures before and after it. Those could stop at 0.05 eV/Å, so either may be a shelf and no true minimum.", "top_above_the_reactants_eV": {"rev-vdW-DF2": 1.49, "r²SCAN+rVV10": 1.62, "optB88-vdW": 1.48, "RPBE": 1.63, "range": "0.15 eV, 10% of their mean size (0.14 eV without RPBE)"}, "reaction_energy_eV": {"rev-vdW-DF2": 0.98, "r²SCAN+rVV10": 1.12, "optB88-vdW": 0.94, "RPBE": 1.11, "range": "0.18 eV, 17% of their mean size (0.18 eV without RPBE)", "signs": "agree"}, "rates": {"about": "By transition-state theory, at kT/h over the highest in free energy of the top and the two sides, with no tunnelling, diffusion or count of equivalent paths. Where two fragments meet, a constant is per site, and is to be multiplied by both coverages. The adsorbate's atoms vibrate harmonically on a rigid slab, with imaginary modes and those under 50 cm⁻¹ raised to that, which understates the entropy of what is loosely bound.", "°C": [200, 300, 400], "forward": {"rev-vdW-DF2_zero_point_change_to_the_top_eV": -0.03, "rev-vdW-DF2_prefactor_over_the_top_at_300_°C_per_s": "2.0e+12", "log10_rate_constant_per_s": {"rev-vdW-DF2": [-3.3, -0.5, 1.4], "r²SCAN+rVV10": [-4.7, -1.7, 0.4], "optB88-vdW": [-3.2, -0.4, 1.5], "RPBE": [-4.8, -1.8, 0.3], "range": [1.6, 1.4, 1.2], "range_without_RPBE": [1.5, 1.3, 1.1]}}, "backward": {"rev-vdW-DF2_zero_point_change_to_the_top_eV": -0.02, "rev-vdW-DF2_prefactor_over_the_top_at_300_°C_per_s": "7.9e+12", "log10_rate_constant_per_s": {"rev-vdW-DF2": [7.6, 8.6, 9.3], "r²SCAN+rVV10": [7.7, 8.7, 9.3], "optB88-vdW": [7.3, 8.3, 9.0], "RPBE": [7.5, 8.5, 9.2], "range": [0.4, 0.4, 0.3], "range_without_RPBE": [0.4, 0.4, 0.3]}}}, "in_rev-vdW-DF2": {"apart": {"Ir(CO)*": "Ir to 4 Ir and 2 Si", "Ir*": "Ir to 4 Ir and 2 Si", "CO*": "C to 2 Ir"}, "along_the_path": {"before": {"eV_against_the_top_on_the_structures_mesh": -1.28, "parting_Ir1–C2_Å": 1.86, "bonded": "Ir to 4 Ir and 2 Si"}, "top": {"eV_against_the_top_on_the_structures_mesh": 0.0, "parting_Ir1–C2_Å": 2.64, "bonded": "Ir to 4 Ir and 2 Si; C to 1 Ir"}, "after": {"eV_against_the_top_on_the_structures_mesh": -0.03, "parting_Ir1–C2_Å": 3.02, "bonded": "Ir to 4 Ir and 2 Si; C to 1 Ir"}}, "at_the_top": {"bonds_to_the_slab_Å": {"Ir1–Si(s)": [2.26, 2.35], "Ir1–Ir(s)": [2.65, 2.66, 2.69, 2.87], "C2–Ir(s)": [1.92]}, "own_bonds_Å": {"C2–O3": 1.16}, "bader_charge_e": -1.07, "bader_charges_e": {"Ir1": -0.86, "C2": 0.9, "O3": -1.1}, "work_function_eV": {"clean": 4.95, "with_it": 5.02}, "d_band_centre_of_the_bonded_atoms_when_clean_eV": -2.11, "largest_move_of_a_slab_atom_Å": 0.53, "wavenumbers_cm-1": "122i 73 112 129 154 211 390 416 1932", "structure_Å": "Ir1 0.00 0.00 0.70; C2 -1.51 -2.03 1.45; O3 -1.36 -2.45 2.52; Si(s) 0.03 -0.19 -1.64; Ir(s) 0.75 -2.35 -0.76; Ir(s) 0.30 2.21 -0.80; Ir(s) 2.36 0.32 -0.47; Ir(s) -1.94 -1.48 -0.33; Si(s) -1.90 1.20 0.42"}}, "run_times": ["a search for a fragment's poses with the learned potential PET-MAD (99 atoms): 362 s on 16 vCPUs (AMD EPYC).", "a search for a step's saddles with the learned potential PET-MAD (99 atoms): 1,049 s on 16 vCPUs (AMD EPYC).", "rev-vdW-DF2 search for a saddle and its ends in our DFT code, with the learned potential PET-MAD choosing the steps (99 atoms): 1,436 s on 16 vCPUs (Intel Xeon).", "rev-vdW-DF2 relaxation of a slab in our DFT code (96 atoms): 55 s on 16 vCPUs (AMD EPYC).", "rev-vdW-DF2 single point on a slab in our DFT code, with a search for lower electronic states, 3 runs (96 to 99 atoms): 29 to 292 s each on 16 vCPUs (AMD EPYC).", "r²SCAN+rVV10 single point on a slab in our DFT code, with a search for lower electronic states, 2 runs (96 to 99 atoms): 116 to 431 s each on 16 vCPUs (AMD EPYC, Intel Xeon).", "optB88-vdW single point on a slab in our DFT code, with a search for lower electronic states, 2 runs (96 to 99 atoms): 31 to 93 s each on 16 vCPUs (AMD EPYC, Intel Xeon).", "RPBE single point on a slab in our DFT code, with a search for lower electronic states, 2 runs (96 to 99 atoms): 21 to 31 s each on 16 vCPUs (AMD EPYC).", "searches for saddles and their ends with a learned potential, and not DFT (99 atoms): 42 s on one shared H100.", "rev-vdW-DF2 force constants of an adsorbate by finite differences in our DFT code (99 atoms): 660 s on 16 vCPUs (Intel Xeon)."]}